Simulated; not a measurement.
{"formula": "LiZnNbO4", "space_group": "P4_322", "property": "infrared spectrum", "method": {"name": "r²SCAN, from the harmonic vibrations at Γ and the Born charges", "program": "dft", "known_error": "In our tests of r²SCAN on 200 measured infrared and Raman lines of 41 crystals, half of the frequencies were within 1.6% and nine in ten within 7%, soft ones worst, but no intensity was compared with a measurement."}, "notes": ["By symmetry, the optical modes are 9A1 + 10B1 + 11B2, seen in Raman spectra alone; 11A2, seen in infrared spectra alone; and 20E, seen in both Raman and infrared spectra.", "Only a few kinds of bond are examined in naming a mode's motion, so it may also stretch others.", "The lines are at their harmonic, transverse frequencies. Stability away from Γ wasn't calculated. Intensities are areas, averaged over directions and for a mole of the formula as it's written. A relative one has the largest as 100, and is null where symmetry forbids the line. Brackets give the direction of the field that is absorbed. Only the main shares of the kinetic energy are given.", "The remaining notes are on the crystal's structure and ground state.", "In a wide-gap oxide of Ti, V, Nb, Ta, Mo or W, the gap in r²SCAN is typically 0 to 15% below the measured edge of absorption, by our tests."], "values": {"infrared_active_lines": 31, "strongest_line_cm-1": 649, "its_intensity_km_per_mol": 1216, "total_intensity_km_per_mol": 6364, "highest_polar_longitudinal_frequency_cm-1": 835, "lines": [{"frequency_cm-1": 90, "symmetry": "A2 (∥ c)", "relative_intensity": 0, "raman_active": false, "kinetic_energy": "Nb 61%, O 19%"}, {"frequency_cm-1": 90, "symmetry": "B2", "relative_intensity": null, "raman_active": true, "kinetic_energy": "Nb 60%, Zn 28%"}, {"frequency_cm-1": 102, "symmetry": "B1", "relative_intensity": null, "raman_active": true, "kinetic_energy": "Nb 48%, Zn 39%"}, {"frequency_cm-1": 117, "symmetry": "A1", "relative_intensity": null, "raman_active": true, "kinetic_energy": "Zn 62%, Nb 26%"}, {"frequency_cm-1": 120, "symmetry": "E (⊥ c)", "relative_intensity": 0, "raman_active": true, "kinetic_energy": "Nb 52%, Zn 23%, O 19%"}, {"frequency_cm-1": 121, "symmetry": "A2 (∥ c)", "relative_intensity": 4, "raman_active": false, "kinetic_energy": "Zn 72%, O 19%"}, {"frequency_cm-1": 134, "symmetry": "B2", "relative_intensity": null, "raman_active": true, "kinetic_energy": "Zn 47%, O 26%, Nb 21%"}, {"frequency_cm-1": 135, "symmetry": "E (⊥ c)", "relative_intensity": 0, "raman_active": true, "kinetic_energy": "Zn 53%, O 22%, Nb 21%"}, {"frequency_cm-1": 152, "symmetry": "B1", "relative_intensity": null, "raman_active": true, "kinetic_energy": "Zn 81%, O 19%"}, {"frequency_cm-1": 153, "symmetry": "E (⊥ c)", "relative_intensity": 0, "raman_active": true, "kinetic_energy": "Zn 58%, Nb 32%"}, {"frequency_cm-1": 167, "symmetry": "E (⊥ c)", "relative_intensity": 10, "raman_active": true, "kinetic_energy": "Zn 57%, O 27%"}, {"frequency_cm-1": 169, "symmetry": "A2 (∥ c)", "relative_intensity": 2, "raman_active": false, "kinetic_energy": "O 58%, Zn 20%, Nb 20%"}, {"frequency_cm-1": 190, "symmetry": "B1", "relative_intensity": null, "raman_active": true, "kinetic_energy": "Zn 32%, Li 31%, Nb 21%"}, {"frequency_cm-1": 196, "symmetry": "A2 (∥ c)", "relative_intensity": 20, "raman_active": false, "kinetic_energy": "O 63%, Zn 34%"}, {"frequency_cm-1": 205, "symmetry": "E (⊥ c)", "relative_intensity": 0, "raman_active": true, "kinetic_energy": "O 64%"}, {"frequency_cm-1": 220, "symmetry": "A1", "relative_intensity": null, "raman_active": true, "kinetic_energy": "O 47%, Nb 36%, Zn 17%"}, {"frequency_cm-1": 231, "symmetry": "E (⊥ c)", "relative_intensity": 29, "raman_active": true, "kinetic_energy": "O 48%, Zn 25%, Nb 20%"}, {"frequency_cm-1": 240, "symmetry": "B2", "relative_intensity": null, "raman_active": true, "kinetic_energy": "O 91%"}, {"frequency_cm-1": 243, "symmetry": "B1", "relative_intensity": null, "raman_active": true, "kinetic_energy": "Li 46%, O 40%"}, {"frequency_cm-1": 246, "symmetry": "E (⊥ c)", "relative_intensity": 0, "raman_active": true, "kinetic_energy": "Li 75%, O 21%"}, {"frequency_cm-1": 252, "symmetry": "B2", "relative_intensity": null, "raman_active": true, "kinetic_energy": "O 52%, Nb 44%"}, {"frequency_cm-1": 267, "symmetry": "A1", "relative_intensity": null, "raman_active": true, "kinetic_energy": "O 53%, Li 22%, Nb 19%"}, {"frequency_cm-1": 267, "symmetry": "B1", "relative_intensity": null, "raman_active": true, "kinetic_energy": "O 81%, Zn 19%"}, {"frequency_cm-1": 275, "symmetry": "E (⊥ c)", "relative_intensity": 21, "raman_active": true, "kinetic_energy": "O 68%, Li 17%"}, {"frequency_cm-1": 276, "symmetry": "A2 (∥ c)", "relative_intensity": 7, "raman_active": false, "kinetic_energy": "Li 77%, O 16%"}, {"frequency_cm-1": 288, "symmetry": "B2", "relative_intensity": null, "raman_active": true, "kinetic_energy": "O 42%, Nb 32%, Zn 17%"}, {"frequency_cm-1": 295, "symmetry": "B2", "relative_intensity": null, "raman_active": true, "kinetic_energy": "Li 84%"}, {"frequency_cm-1": 296, "symmetry": "E (⊥ c)", "relative_intensity": 35, "raman_active": true, "kinetic_energy": "O 72%, Nb 23%"}, {"frequency_cm-1": 300, "symmetry": "A2 (∥ c)", "relative_intensity": 17, "raman_active": false, "kinetic_energy": "O 62%, Nb 21%"}, {"frequency_cm-1": 315, "symmetry": "A1", "relative_intensity": null, "raman_active": true, "kinetic_energy": "O 55%, Li 36%"}, {"frequency_cm-1": 323, "symmetry": "E (⊥ c)", "relative_intensity": 0, "raman_active": true, "kinetic_energy": "O 55%, Li 30%"}, {"frequency_cm-1": 330, "symmetry": "A2 (∥ c)", "relative_intensity": 48, "raman_active": false, "kinetic_energy": "O 60%, Zn 17%", "motion": "stretches Nb–O"}, {"frequency_cm-1": 343, "symmetry": "A1", "relative_intensity": null, "raman_active": true, "kinetic_energy": "O 54%, Li 37%"}, {"frequency_cm-1": 380, "symmetry": "E (⊥ c)", "relative_intensity": 3, "raman_active": true, "kinetic_energy": "O 46%, Li 37%"}, {"frequency_cm-1": 384, "symmetry": "B1", "relative_intensity": null, "raman_active": true, "kinetic_energy": "O 70%, Zn 17%", "motion": "stretches Zn–O"}, {"frequency_cm-1": 401, "symmetry": "E (⊥ c)", "relative_intensity": 45, "raman_active": true, "kinetic_energy": "O 81%", "motion": "stretches Zn–O"}, {"frequency_cm-1": 409, "symmetry": "B2", "relative_intensity": null, "raman_active": true, "kinetic_energy": "O 72%, Li 22%"}, {"frequency_cm-1": 411, "symmetry": "A2 (∥ c)", "relative_intensity": 4, "raman_active": false, "kinetic_energy": "O 89%", "motion": "stretches Zn–O"}, {"frequency_cm-1": 431, "symmetry": "A2 (∥ c)", "relative_intensity": 0, "raman_active": false, "kinetic_energy": "Li 77%, O 20%"}, {"frequency_cm-1": 437, "symmetry": "E (⊥ c)", "relative_intensity": 36, "raman_active": true, "kinetic_energy": "Li 59%, O 38%"}, {"frequency_cm-1": 444, "symmetry": "E (⊥ c)", "relative_intensity": 3, "raman_active": true, "kinetic_energy": "O 88%", "motion": "stretches Nb–O"}, {"frequency_cm-1": 448, "symmetry": "B1", "relative_intensity": null, "raman_active": true, "kinetic_energy": "O 90%"}, {"frequency_cm-1": 453, "symmetry": "A1", "relative_intensity": null, "raman_active": true, "kinetic_energy": "O 92%"}, {"frequency_cm-1": 462, "symmetry": "B2", "relative_intensity": null, "raman_active": true, "kinetic_energy": "O 74%, Li 25%", "motion": "stretches Nb–O"}, {"frequency_cm-1": 476, "symmetry": "E (⊥ c)", "relative_intensity": 10, "raman_active": true, "kinetic_energy": "O 88%", "motion": "stretches Nb–O"}, {"frequency_cm-1": 479, "symmetry": "B1", "relative_intensity": null, "raman_active": true, "kinetic_energy": "O 84%", "motion": "stretches Nb–O and Zn–O"}, {"frequency_cm-1": 492, "symmetry": "A1", "relative_intensity": null, "raman_active": true, "kinetic_energy": "O 100%", "motion": "stretches Nb–O"}, {"frequency_cm-1": 503, "symmetry": "E (⊥ c)", "relative_intensity": 6, "raman_active": true, "kinetic_energy": "O 69%, Li 20%"}, {"frequency_cm-1": 520, "symmetry": "B2", "relative_intensity": null, "raman_active": true, "kinetic_energy": "Li 46%, O 41%"}, {"frequency_cm-1": 524, "symmetry": "A2 (∥ c)", "relative_intensity": 79, "raman_active": false, "kinetic_energy": "O 85%", "motion": "stretches Nb–O and Zn–O"}, {"frequency_cm-1": 572, "symmetry": "B1", "relative_intensity": null, "raman_active": true, "kinetic_energy": "O 90%", "motion": "stretches Nb–O"}, {"frequency_cm-1": 599, "symmetry": "E (⊥ c)", "relative_intensity": 4, "raman_active": true, "kinetic_energy": "O 89%", "motion": "stretches Nb–O and Zn–O"}, {"frequency_cm-1": 613, "symmetry": "B2", "relative_intensity": null, "raman_active": true, "kinetic_energy": "O 95%", "motion": "stretches Nb–O and Zn–O"}, {"frequency_cm-1": 649, "symmetry": "E (⊥ c)", "relative_intensity": 100, "raman_active": true, "kinetic_energy": "O 85%", "motion": "stretches Nb–O"}, {"frequency_cm-1": 656, "symmetry": "A1", "relative_intensity": null, "raman_active": true, "kinetic_energy": "O 94%", "motion": "stretches Nb–O and Zn–O"}, {"frequency_cm-1": 679, "symmetry": "A2 (∥ c)", "relative_intensity": 6, "raman_active": false, "kinetic_energy": "O 81%, Nb 15%", "motion": "stretches Nb–O"}, {"frequency_cm-1": 717, "symmetry": "E (⊥ c)", "relative_intensity": 16, "raman_active": true, "kinetic_energy": "O 89%", "motion": "stretches Nb–O"}, {"frequency_cm-1": 727, "symmetry": "B2", "relative_intensity": null, "raman_active": true, "kinetic_energy": "O 85%", "motion": "stretches Nb–O"}, {"frequency_cm-1": 759, "symmetry": "B1", "relative_intensity": null, "raman_active": true, "kinetic_energy": "O 98%", "motion": "stretches Nb–O"}, {"frequency_cm-1": 792, "symmetry": "E (⊥ c)", "relative_intensity": 16, "raman_active": true, "kinetic_energy": "O 94%", "motion": "stretches Nb–O"}, {"frequency_cm-1": 810, "symmetry": "A1", "relative_intensity": null, "raman_active": true, "kinetic_energy": "O 95%", "motion": "stretches Nb–O"}]}, "structure": {"cell": {"a": 6.075, "c": 8.356}, "sites": [["Li", "4a", 0, 0.2153, 0], ["Zn", "4c", 0.2589, 0.2589, 0.625], ["Nb", "4b", 0.5, 0.2128, 0], ["O", "8d", 0.0163, 0.2631, 0.2529], ["O", "8d", 0.2657, 0.4816, 0.0159]], "relaxed_in": "r²SCAN", "starting_structure": "a measured one from the Crystallography Open Database"}, "ground_state": {"method": "r²SCAN", "program": "dft", "energy_above_hull_meV_per_atom": 0, "magnetic_order": "none"}, "notes_on_the_results": {"notes": ["The Born charges, as means over directions and each element's atoms, are 1.07 for Li, 2.44 for Zn, 5.63 for Nb and −2.29 for O. A line's dipole needn't follow from the mean Born charges, since their principal values run from 0.82 to 1.50 for Li and from −3.64 to −1.25 for O."]}, "run_times": {"this_property": ["r²SCAN DFPT Γ-point phonons, permittivity and Born charges with their ground state (28 atoms, 36 k-points, further k-points of its own for the field's response): 75 s on 16 vCPUs (AMD EPYC)."]}}